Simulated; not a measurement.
{"formula": "Cu3Sn", "space_group": "Cmcm", "property": "relaxed structure and ground state", "method": {"name": "rev-vdW-DF2", "program": "VASP 6.6.1", "in_general": "The crystal is relaxed with density functional theory in VASP, a plane-wave PAW code, using rev-vdW-DF2, a nonlocal van der Waals functional, with spin. DFT starts from a learned potential's guess (PET-MAD or PET-OMat) where that lies near the starting structure, and from the starting structure too where the guess goes far. A few collinear magnetic orders are tried wherever a moment survives, and the relaxation keeps the starting symmetry unless such an order lowers it. All this is at 0 K, for perfectly ordered crystals, without zero-point energy, spin–orbit coupling or a Hubbard U. VASP gives the energies, forces and stresses, and our own optimiser moves the atoms and the cell, with the stress corrected for the finite cutoff."}, "values": {"volume_Å3_per_atom": 14.37, "density_g_per_cm3": 8.94, "formation_energy_eV_per_atom": 0.0, "band_gap_eV": 0.0, "magnetic_order": "none"}, "structure": {"cell": {"a": 5.536, "b": 48.447, "c": 4.286}, "sites": [["Cu", "4c", 0, 0.0301, 0.25], ["Cu", "4c", 0, 0.129, 0.25], ["Cu", "4c", 0, 0.2293, 0.25], ["Cu", "4c", 0, 0.3295, 0.25], ["Cu", "4c", 0, 0.4302, 0.25], ["Cu", "8g", 0.2368, 0.9845, 0.25], ["Cu", "8g", 0.2434, 0.5845, 0.25], ["Cu", "8g", 0.2456, 0.6846, 0.25], ["Cu", "8g", 0.2459, 0.7847, 0.25], ["Cu", "8g", 0.2478, 0.8846, 0.25], ["Sn", "4c", 0, 0.5342, 0.25], ["Sn", "4c", 0, 0.6347, 0.25], ["Sn", "4c", 0, 0.7347, 0.25], ["Sn", "4c", 0, 0.8347, 0.25], ["Sn", "4c", 0, 0.9339, 0.25]], "relaxed_in": "rev-vdW-DF2", "starting_structure": "a measured one from the Crystallography Open Database", "before_relaxation": {"space_group": "Cmcm", "cell": {"a": 5.52, "b": 47.79, "c": 4.333}, "sites": [["Cu", "4c", 0, 0.0309, 0.25], ["Cu", "4c", 0, 0.1304, 0.25], ["Cu", "4c", 0, 0.2308, 0.25], ["Cu", "4c", 0, 0.3308, 0.25], ["Cu", "4c", 0, 0.4314, 0.25], ["Cu", "8g", 0.2385, 0.984, 0.25], ["Cu", "8g", 0.2466, 0.5841, 0.25], ["Cu", "8g", 0.2474, 0.6843, 0.25], ["Cu", "8g", 0.248, 0.784, 0.25], ["Cu", "8g", 0.2489, 0.8838, 0.25], ["Sn", "4c", 0, 0.5338, 0.25], ["Sn", "4c", 0, 0.6338, 0.25], ["Sn", "4c", 0, 0.7339, 0.25], ["Sn", "4c", 0, 0.8337, 0.25], ["Sn", "4c", 0, 0.9332, 0.25]]}}, "measured": ["Measured at 293 K: a = 5.520 Å, b = 47.790 Å and c = 4.333 Å (Müller and Lidin, Acta Crystallographica B, 2014; COD 2310774). The relaxed volume is 0.6% larger. In the measured cell, the relaxed fractional coordinates put every atom within 0.08 Å of its measured place."], "notes_on_the_results": {"notes": ["Relaxed Cu₃Sn: space group Cmcm, 40 atoms in the primitive cell, 14.37 Å³ per atom, 8.94 g/cm³", "Neighbours: Cu1, Cu2, Cu3, Cu4 and Cu5 have 8 Cu (6 at 2.57 to 2.63 and 2 at 2.99 to 3.04 Å) and 4 Sn at 2.75 to 2.78 Å [anticuboctahedron]. Cu6, Cu7, Cu8, Cu9 and Cu10 have 8 Cu at 2.57 to 3.04 Å and 4 Sn at 2.72 to 2.81 Å [anticuboctahedron]. Sn1, Sn2, Sn3, Sn4 and Sn5 have 12 Cu at 2.72 to 2.81 Å [anticuboctahedron]. The shortest Sn–Sn distance is 3.80 Å.", "Formation energy: 0.000 eV per atom, from fcc Cu (space group Fm-3m) and grey Sn (space group Fd-3m).", "Magnetism: no moments. No lower state came from starting with parallel spins.", "Band gap (rev-vdW-DF2): none, so it is a metal. The density of states at the Fermi level, averaged over about 0.1 eV, is 0.26 per eV per atom."]}, "run_times": {"this_calculation": ["The learned potential PET-MAD, first guess at the structure, which DFT may not use (40 atoms): 15 s on 4 vCPUs (Intel Xeon).", "VASP, rev-vdW-DF2 single point, 4 runs (40 atoms): from 6.5 min (56 k-points, light settings) to 15 min (56 k-points, spin-polarised, light settings) on 32 vCPUs, summing to 42 min.", "The learned potential PET-OMat, finite-difference Hessian to precondition DFT's relaxation, 2 runs (40 atoms): 11 to 13 s each on 4 vCPUs.", "VASP, rev-vdW-DF2 relaxation, 2 runs (40 atoms, 4 steps): 30 min (49 k-points) and 54 min (84 k-points) on 32 vCPUs (AMD EPYC).", "VASP, rev-vdW-DF2 single point with band energies (40 atoms, 84 k-points, bands at 56 k-points): 33 min on 32 vCPUs (Intel Xeon).", "Together these used 85 vCPU-hours."]}}